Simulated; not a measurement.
{"formula": "AuRhF6", "space_group": "R-3", "property": "electronic permittivity and Born charges", "method": {"name": "HSE06 perturbation theory, with the ions held, on the structure from r²SCAN, in its magnetic order", "program": "dft", "known_error": "In our tests of HSE06 on 15 magnetic insulators, beside four in which it gave no value or didn't finish, the electronic permittivity was typically 6% from the measured one, and no crystal's mean error was much over 10%, except in two compounds of Eu, whose values were 20 and 51% too high, but no tested crystal had a moment on a 4d or 5d metal."}, "notes": ["The indices and the reflectance, at normal incidence, hold well below the gap and above the vibrations, and the polarisability is by Clausius and Mossotti's relation. A single permittivity is a mean over directions, and the single index and the reflectance follow from the mean electronic permittivity. The principal indices are listed lowest first, and the birefringence is their spread.", "Tensors have x along a and y in the plane of a and b, and a Born tensor is that of the atom at its site's listed position, with a row for each direction of the field.", "The structure's stability wasn't tested in HSE06.", "The values leave out spin–orbit coupling.", "The remaining notes are on the crystal's structure and ground state.", "The magnetic orders were compared without spin–orbit coupling, which is strong on Rh, and can change which is lowest.", "r²SCAN can choose the wrong magnetic order, or give one to a crystal that really has none."], "caution": "Some of these results are doubtful; see the notes after them.", "structure": {"cell": {"a": 5.013, "c": 14.342}, "sites": [["Au", "3a", 0, 0, 0], ["Rh", "3b", 0, 0, 0.5], ["F", "18f", 0.0126, 0.3225, 0.4212]], "relaxed_in": "r²SCAN", "starting_structure": "a calculated one, made by putting other elements into a structure from the Materials Project or the Crystallography Open Database and relaxing it with the learned potential PET-OMat"}, "values": {"electronic_permittivity": 7.06, "refractive_index": 2.66, "principal_refractive_indices": [2.561, 2.561, 2.84], "birefringence": 0.279, "reflectance_below_the_gap": 0.205, "electronic_polarisability_Å3_per_formula_unit": 16.6, "electronic_permittivity_tensor": [[6.56, 0, 0], [0, 6.56, 0], [0, 0, 8.06]], "born_charges_e": [{"site": "Au", "mean": 4.06, "tensor": [[3.85, 0.31, 0], [-0.31, 3.85, 0], [0, 0, 4.48]]}, {"site": "Rh", "mean": 2.01, "tensor": [[1.88, -1.56, 0], [1.56, 1.88, 0], [0, 0, 2.28]]}, {"site": "F", "mean": -1.01, "tensor": [[-1.06, 0.82, -0.91], [0.41, -0.85, 0.47], [-0.7, 0.81, -1.13]]}]}, "ground_state": {"method": "r²SCAN", "program": "dft", "energy_above_hull_meV_per_atom": 51, "magnetic_order": "ferromagnetic"}, "notes_on_the_results": {"notes": ["For one entry of the Born tensor of the site Rh, r²SCAN gives −0.47 e and HSE06 gives 2.28 e. So large a difference is rare in our runs, and either calculation's Born charges may be far off, as may any figure that rests on them.", "Where the gap without exact exchange is narrow or closed, as it is here, HSE06's electronic permittivity can be far off.", "The remaining notes are on the crystal's structure and ground state.", "Without a U, the gap in r²SCAN of a compound with moments on an open d shell can be several times too narrow."]}, "run_times": {"this_property": ["HSE06 single point (8 atoms, 98 k-points, spin-polarised): 9 s on 16 vCPUs (AMD EPYC).", "HSE06 DFPT permittivity and Born charges with their ground state (8 atoms, 98 k-points, further k-points of its own for the field's response, spin-polarised): 90 s on 32 vCPUs (AMD EPYC).", "Together these used 50 vCPU-minutes."]}}